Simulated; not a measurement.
{"formula": "LiCrBr4", "space_group": "P2/m", "property": "band gap", "method": {"name": "HSE06, without phonons or spin–orbit coupling", "program": "dft", "known_error": "In our tests on 44 magnetic insulators of 3d metals, HSE06 missed the measured gap, mostly an edge of absorption, by 0.7 eV on average, and was usually too wide."}, "notes": ["Whether the gap is direct is judged in the zone of the magnetic cell, which is twice as large as the crystal's primitive cell and folds its bands.", "The remaining notes are on the crystal's structure and ground state.", "r²SCAN+U+rVV10 can choose the wrong magnetic order, or give one to a crystal that really has none."], "values": {"band_gap_eV": 2.47, "gap_type": "indirect", "least_direct_gap_eV": 2.83, "sizes_of_the_largest_moments_within_atomic_spheres_μB": {"Cr": 2.93}}, "structure": {"cell": {"a": 6.07, "b": 3.701, "c": 6.519, "beta": 89.93}, "sites": [["Li", "1a", 0, 0, 0], ["Cr", "1f", 0, 0.5, 0.5], ["Br", "2m", 0.2369, 0, 0.3475], ["Br", "2n", 0.2382, 0.5, 0.8127]], "relaxed_in": "r²SCAN+U+rVV10 (U = 1 eV on Cr)", "starting_structure": "a calculated one from the Alexandria database"}, "ground_state": {"method": "r²SCAN+U+rVV10", "program": "dft", "energy_above_hull_meV_per_atom": 23, "band_gap_eV": 1.52, "magnetic_order": "antiferromagnetic"}, "run_times": {"this_property": ["HSE06 single point with band energies (12 atoms, 24 k-points, bands at 5 k-points, spin-polarised): 21 s on 16 vCPUs (AMD EPYC)."]}}